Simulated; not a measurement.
{"formula": "CaLa2VO6", "space_group": "P2_1/c", "property": "electric field gradients and quadrupole couplings", "method": {"name": "r²SCAN+U (U = 1 eV on V)", "program": "dft", "known_error": "In our tests on 74 crystals, none a known magnet or with a U, 83 quadrupole couplings lay typically 10% from the measured ones, but small ones can be far off, and in four salts with nearly degenerate d orbitals Fe's Mössbauer splittings were mostly 1.6 to 3 times too large."}, "notes": ["The gradients are for atoms at rest. Vzz is the tensor's principal value of largest size. A coupling is the size of eQVzz/h, for the isotope's tabulated quadrupole moment Q (Stone, IAEA, INDC(NDS)-0833, 2021). A site's number counts its element's sites in the structure's order.", "The gradients are those of the magnetic state, whose order, uneven filling of the orbitals or slight distortion can give a site a gradient or an asymmetry that the structure's symmetry forbids. Where it makes a site's atoms differ, the largest is given. An NQR line leaves out the hyperfine field of that order, which would split it.", "The remaining notes are on the crystal's structure and ground state.", "r²SCAN+U can choose the wrong magnetic order, or give one to a crystal that really has none.", "A U can give moments to a compound with one d electron that really has none, as it does the metal SrVO₃, and VO₂, whose ions really pair."], "caution": "Some of these results are doubtful; see the notes after them.", "values": {"sites": {"Ca": {"Vzz_1e21_V_per_m2": 1.64, "asymmetry": 0.77, "isotope": "43Ca", "quadrupole_coupling_size_MHz": 1.62, "highest_NQR_line_MHz": 0.324}, "La": {"Vzz_1e21_V_per_m2": -13.4, "asymmetry": 0.4, "isotope": "139La", "quadrupole_coupling_size_MHz": 66.6, "highest_NQR_line_MHz": 14.0}, "V": {"Vzz_1e21_V_per_m2": 5.65, "asymmetry": 0.16, "Vzz_axis": "at 14° to its shortest bond (to O)", "isotope": "51V", "quadrupole_coupling_size_MHz": 7.11, "highest_NQR_line_MHz": 1.52}, "O1": {"Vzz_1e21_V_per_m2": 2.25, "asymmetry": 0.89, "isotope": "17O", "quadrupole_coupling_size_MHz": 1.39, "highest_NQR_line_MHz": 0.375}, "O2": {"Vzz_1e21_V_per_m2": -1.35, "asymmetry": 0.8, "isotope": "17O", "quadrupole_coupling_size_MHz": 0.836, "highest_NQR_line_MHz": 0.229}, "O3": {"Vzz_1e21_V_per_m2": -3.19, "asymmetry": 0.23, "isotope": "17O", "quadrupole_coupling_size_MHz": 1.97, "highest_NQR_line_MHz": 0.585}}}, "structure": {"cell": {"a": 5.637, "b": 5.831, "c": 9.848, "beta": 124.14}, "sites": [["Ca", "2a", 0, 0, 0], ["La", "4e", 0.2615, 0.0524, 0.7503], ["V", "2d", 0.5, 0, 0.5], ["O", "4e", 0.165, 0.0407, 0.2699], ["O", "4e", 0.2751, 0.6778, 0.0469], ["O", "4e", 0.3808, 0.2186, 0.062]], "relaxed_in": "r²SCAN+U (U = 1 eV on V)", "starting_structure": "a calculated one from the Alexandria database"}, "ground_state": {"method": "r²SCAN+U", "program": "dft", "energy_above_hull_meV_per_atom": 25, "magnetic_order": "ferromagnetic", "kind_of_order_is_decided_in_this_method": false}, "notes_on_the_results": {"notes": ["By Löwdin's projections, V's d orbitals hold 3.13 electrons, and dxy + dx²−y² − (dxz + dyz)/2 − dz² is +0.61, with z along the axis of Vzz. These counts move charge from anions to cations, so they compare only between sites with like neighbours, and to about 0.03 electron. A positive imbalance makes Vzz more positive, but uneven p orbitals, which aren't counted, often outweigh it.", "Where the asymmetry is near 1, Vzz's sign and axis say little.", "The remaining notes are on the crystal's structure and ground state.", "The magnetic order is undecided, since the lowest states are too close to rank with confidence.", "The gap depends on the order: in r²SCAN+U and on the same k-points, another state, with opposed spins and no net moment, has a gap that is 0.20 eV wider.", "The electrons with a U may settle in several states, and this is the lowest that a search found in this cell."]}, "run_times": {"this_property": ["r²SCAN+U single point with electric field gradients (20 atoms, 160 k-points, spin-polarised): 55 s on 16 vCPUs (AMD EPYC).", "r²SCAN+U single point (20 atoms, 160 k-points, spin-polarised): 44 s on 16 vCPUs (AMD EPYC).", "Together these used 26 vCPU-minutes."]}}